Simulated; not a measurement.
{"formula": "Sc3HfBi4", "space_group": "Cmmm", "property": "relaxed structure and formation energy", "method": {"name": "r²SCAN+rVV10", "program": "dft"}, "notes": ["A learned potential took the relaxation's first steps, and DFT finished it. No distortion of lower symmetry was looked for, except any that an order of spins or orbitals brings, so the crystal may be unstable against one.", "The hull is built from a list of measured and predicted phases of these elements, in the same method. Most of those were relaxed by a learned potential and then loosely by DFT, which in a few left the potential's cell as it was.", "In our tests the cohesive energies of 22 transition metals missed by 0.4 eV per atom on average, and a compound carries its elements' errors in proportion.", "Without spin–orbit coupling, which lowers free atoms of Tl, Pb, Bi and Po, the cohesive energy is too high.", "The states at the Fermi level are averaged over about 0.1 eV.", "A label such as Sc1 counts that element's sites, in the structure's order.", "The formation energy is relative to hcp Sc (ferromagnetic in r²SCAN+rVV10, unlike the real metal; the moments lower that metal by about 40 meV per Sc atom), hcp Hf and rhombohedral Bi.", "Our list of phases has no other structure of this formula, so none was compared."], "values": {"formation_energy_eV_per_atom": -0.67, "energy_above_hull_meV_per_atom": 50, "cohesive_energy_eV_per_atom": 4.36, "band_gap_eV": 0.0, "states_at_fermi_level_per_eV_per_atom": 0.33, "unenhanced_sommerfeld_coefficient_mJ_per_K2_per_mol_of_atoms": 0.79, "density_g_per_cm3": 9.02, "volume_Å3_per_atom": 26.44, "magnetic_order": "none", "formation_energy_with_spin_orbit_eV_per_atom": -0.648, "band_gap_with_spin_orbit_eV": 0.0, "states_at_fermi_level_with_spin_orbit_per_eV_per_atom": 0.39, "dimensions_of_bonding": 3, "is_polar": false, "nearest_neighbours_Å": {"Hf–Bi": 2.97, "Sc–Bi": 2.98}, "neighbours": {"Sc1": "6 Bi (4 at 2.98 and 2 at 2.99 Å) [octahedron]", "Sc2": "6 Bi at 2.98 Å [octahedron]", "Hf": "6 Bi at 2.97 Å [octahedron]", "Bi1": "2 Hf at 2.97 Å and 4 Sc at 2.98 Å", "Bi2": "1 Hf at 2.97 Å and 5 Sc (4 at 2.98 and 1 at 2.99 Å)"}, "lowest_mixture_of_other_formulas": [{"formula": "ScBi", "space_group": "P6_3/mmc", "share_of_atoms": 0.75, "formation_energy_eV_per_atom": -0.864, "structure_is_from": "our own calculations"}, {"formula": "HfBi", "space_group": "Cmcm", "share_of_atoms": 0.25, "formation_energy_eV_per_atom": -0.286, "structure_is_from": "the Materials Project"}], "energy_above_that_mixture_meV_per_atom": 50}, "structure": {"cell": {"a": 8.437, "b": 11.917, "c": 4.208}, "sites": [["Sc", "2a", 0, 0, 0], ["Sc", "4f", 0.25, 0.25, 0.5], ["Hf", "2b", 0.5, 0, 0], ["Bi", "4h", 0.2508, 0, 0.5], ["Bi", "4i", 0, 0.2505, 0]], "relaxed_in": "r²SCAN+rVV10", "before_relaxation": {"source": "a calculated one from the Alexandria database", "space_group": "Cmmm", "cell": {"a": 8.507, "b": 12.004, "c": 4.249}, "sites": [["Sc", "2a", 0, 0, 0], ["Sc", "4f", 0.25, 0.25, 0.5], ["Hf", "2b", 0.5, 0, 0], ["Bi", "4h", 0.2506, 0, 0.5], ["Bi", "4i", 0, 0.2504, 0]]}}, "notes_on_the_results": {"notes": ["The values with spin–orbit coupling rest on a further run, with no atom moved. All the others leave it out. In our tests on four compounds of Pb, formation energies lay 0.12 eV per atom below measured enthalpies on average without the coupling, and 0.03 below with it. The coupling's change in the states at the Fermi level is only rough, above all near a band's edge, since its tetrahedra aren't corrected for the bands' curvature.", "No lower state came from starting with parallel or opposed spins."], "on_the_method": {"known_error": "On compounds with a large volume per atom in our tests, it missed measured formation enthalpies by 0.06 eV per atom and volumes by 1.7% on average. Its competing phases and elements may have used any of our builds. Put on one zero, their energies agreed within 0.13 meV per atom in nine of ten, but about one magnetic run in fifty ended in another state."}}, "run_times": {"relaxation_and_ground_state": ["The learned potential PET-MAD, first guess at the structure, which DFT may not use (8 atoms): 11 s on 4 vCPUs (Intel Xeon).", "r²SCAN+rVV10 single point, 6 runs (8 atoms): from 13 s (144 k-points, light settings) to 23 s (144 k-points, spin-polarised, light settings) on 4 vCPUs (AMD EPYC), summing to 1.7 min.", "r²SCAN+rVV10 single point, 5 runs: from 9 s (8 atoms, 432 k-points) to 34 s (16 atoms, 160 k-points, spin-polarised, light settings) on 16 vCPUs (AMD EPYC), summing to 79 s.", "r²SCAN+rVV10 relaxation (8 atoms, 225 k-points, 5 steps): 11 s on 16 vCPUs (AMD EPYC).", "r²SCAN+rVV10 single point with band energies (8 atoms, 240 k-points, bands at 188 k-points): 15 s on 16 vCPUs (AMD EPYC).", "r²SCAN+rVV10 single point with density of states (8 atoms, 96 k-points, 768-point k-mesh for the density of states): 12 s on 16 vCPUs (AMD EPYC).", "r²SCAN+rVV10+SOC single point with density of states (8 atoms, 96 k-points, 768-point k-mesh for the density of states): 29 s on 16 vCPUs (AMD EPYC).", "Together these used 46 vCPU-minutes."]}}